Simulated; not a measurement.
{"formula": "AgAlO2", "space_group": "R3m", "property": "large polarons", "method": {"name": "r²SCAN, by Fröhlich's model and Feynman's solution of it, from the band masses, the Born charges and the vibrations at Γ", "program": "dft", "known_error": "In our tests on six simple semiconductors and halides, the electrons' coupling lay within 20% of the value that follows from measurements in five (listed by Devreese, arXiv:cond-mat/0004497) and was half of it in CuCl (whose measured phonon we took from memory), and holes, edges of d or f bands and compounds of Pb, Bi or Po weren't tested."}, "notes": ["Masses are in electron masses, at the polar phonons' energy from each band edge, and α is the Fröhlich coupling. The model leaves out short-range forces, which can trap a carrier whatever its α.", "Here k is in the reciprocal vectors of the cell that is given.", "The remaining notes are on the crystal's structure and ground state.", "r²SCAN puts Cu's and Ag's filled d levels too high, so such a compound's gap is typically 0.8 to 1.5 eV too narrow, and can close."], "caution": "Some of these results are doubtful; see the notes after them.", "values": {"electron_frohlich_coupling": null, "electron_polaron_binding_meV": null, "electron_polaron_mass_m_e": null, "hole_frohlich_coupling": null, "hole_polaron_binding_meV": null, "hole_polaron_mass_m_e": null, "mean_longitudinal_polar_phonon_meV": null}, "structure": {"cell": {"a": 2.858, "c": 18.174}, "sites": [["Ag", "3a", 0, 0, 0], ["Al", "3a", 0, 0, 0.1627], ["O", "3a", 0, 0, 0.4405], ["O", "3a", 0, 0, 0.8809]], "relaxed_in": "r²SCAN", "starting_structure": "a calculated one from the Alexandria database"}, "ground_state": {"method": "r²SCAN", "program": "dft", "energy_above_hull_meV_per_atom": 80, "magnetic_order": "none"}, "notes_on_the_results": {"notes": ["A vibration at Γ is imaginary, at 59i cm⁻¹, so the crystal would distort. That vibration's kinetic energy is 35% O, 35% Ag and 29% Al.", "ε∞ is 5.10. What follows is for the undistorted crystal, and leaves out any vibration that stays imaginary with the long wave's own field. By the others, 1/ε∞ − 1/ε₀, as a mean over directions, is 0.0948. The longitudinal polar modes that screen most lie between 64 and 95 meV. Of all this, only ε∞ counts as a value.", "Electrons, at Γ: the conductivity mass is 0.38, and α uses ⟨√m⟩² = 0.40. Summed over the polar modes, α is 0.79, and with a mean phonon of 80 meV the length √(ħ/2mω) is 11.0 Å. The polaron is bound by 63.7 meV, and its mass is 0.44. None of these numbers for the electrons counts as a value, since the crystal would distort.", "Holes, at the zone-boundary point k = (0.5, 0, 0.5): the conductivity mass is 1.5, and α uses ⟨√m⟩² = 1.9. Summed over the polar modes, α is 1.73, and with a mean phonon of 80 meV the length √(ħ/2mω) is 5.0 Å. That is only a few atomic spacings, so the model's values are rough. The polaron is bound by 141 meV, and its mass is 2.4. With the band's anisotropy, the coupling is taken to add to the polaron's mass as α = 2.38 would in a round band. By direction and band, the masses run from about 0.79 to 12 or more, so one mass stands for them only roughly. None of these numbers for the holes counts as a value, since the crystal would distort.", "The remaining notes are on the crystal's structure and ground state.", "The crystal lies 80 meV per atom above another structure of this formula, a measured one (COD 1509232) in space group P6_3/mmc."]}, "run_times": {"this_property": ["r²SCAN DFPT Γ-point phonons, permittivity and Born charges with their ground state (4 atoms, 432 k-points, further k-points of its own for the field's response): 59 s on 4 vCPUs (Intel Xeon).", "r²SCAN single point with band energies, 2 runs (4 atoms, 256 k-points): 11 s (bands at 56 k-points) and 12 s (bands at 98 k-points) on 4 vCPUs (Intel Xeon).", "Together these used 5.5 vCPU-minutes."]}}